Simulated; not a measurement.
{"material": "PtTe₂ on GaN(0001)", "family": "contacts to nitride semiconductors", "design": {"semiconductor": "GaN", "face": "(0001)", "contact": "PtTe2"}, "name": "PtTe₂ on GaN(0001)", "semiconductor": "GaN", "semiconductor_face": "(0001)", "contact": "PtTe2", "contact_structure": "relaxed from COD 1537197", "contact_space_group": "P-3m1", "spin": "none, so any magnetic order is left out", "terminating_element": null, "segregated_element": null, "method": "Periodic cells of alternating semiconductor and contact, each with two interfaces and its own orientation of the contact, which takes the strain. The learned potential PET-MAD chose each cell's endings and arrangement. Our DFT code then relaxed all but the semiconductor's middle in r²SCAN (PAW, 480 eV). A barrier joins r²SCAN's Fermi level to the bulk's HSE06 band edges through the electrostatic potential in that middle, with spin–orbit coupling in the valence edge. It is the named face's, and the interface energy is the mean of that face's and the opposite one's. The interface energy is against the bulk semiconductor and the strained contact, whose strain energy is the learned potential's, at the chemical potentials given, and against the pure element for any added atoms. A relaxation has settled once its forces are under 0.12 eV/Å and the next step promises under 0.03 eV, or once they are under 0.35 eV/Å and two steps have gained under 0.03 eV.", "check_against_measurements": {"summary": "This method failed its comparison with measurements on such contacts. Against published electron barriers of 13 contacts on GaN and AlN, it was 1.16 eV off (root mean square), though studies of n-type and p-type layers differ by more than that among themselves. Within one study, the difference between two contacts was 1.00 eV off, which is worse than the 0.42 eV of predicting none. AlGaN₂, BN, most compounds and interface energies are unchecked. That comparison came before the search was made to favour stoichiometric faces, and a rerun of most of its cases was still worse than predicting none. The calculated gaps of GaN and AlN are 3.15 and 5.61 eV, against a measured 3.43 (Liu et al., MRS Proceedings) and 6.02 (Physical Review B 82, 075208, 2010). So these values are this method's, and aren't known to be a real contact's.", "properties": {}}, "notes": ["on this polar face the barrier is rough, as the potential's slope in the semiconductor's middle is followed in a straight line to the face", "every interface is clean and at 0 K; the search lets the outer 3 to 4 Å of each crystal mix, which for a reactive metal can take up most or all of the contact, as that may be only 11 Å thick", "the search is short and can miss the lowest arrangement, and the barriers have no image lowering or band bending", "the k-mesh is shifted to leave out the zone's centre, so states at a band's very edge aren't sampled; a negative barrier means that the Fermi level lies in the band, and its size is rough", "VASP supplied the band edges' small steps from the k-mesh to the true extrema, and the spin–orbit shift", "the search could add or remove outer atoms, so the element that meets the contact needn't be the one that usually ends this face"], "caution": "Some of these results are doubtful; see the notes after them.", "electron_barrier_eV": 0.36, "hole_barrier_eV": 2.8, "hse06_band_gap_eV": 3.15, "interface_energy_J_per_m2": 1.21, "values_are": "means over the cells", "cells_without_a_result": 0, "barrier_standard_error_eV": 0.19, "barrier_standard_error_is": "from the 0.27 eV by which such a contact's cells usually scatter", "chemical_potentials_against_the_elements_eV": {"Ga": -0.65, "N": -0.65, "Pt": -0.64, "Te": -0.32}, "cells": [{"contact_face": "(0001)", "contact_strains_percent": [4.2, 4.2], "area_angstrom2": 61.6, "formula": "Ga69N63Pt14Te24", "electron_barrier_eV": 0.26, "hole_barrier_eV": 2.89, "interface_energy_J_per_m2": 1.09, "rough_electron_barrier_at_the_opposite_face_eV": 1.48, "k_mesh": [4, 4, 1], "largest_force_eV_per_angstrom": 0.08, "relaxation_settled": true, "thickest_mixed_layer_angstrom": 0.1, "contact_atoms": 38, "contact_atoms_over_3.6_angstrom_from_the_semiconductors": 25, "structure_from_the_learned_potential": {"lattice_angstrom": [[-1.594, 8.284, 0.0], [-6.377, -5.523, 0.0], [0.805, 3.317, 42.633]], "species": ["Te", "Te", "Te", "Te", "Pt", "Pt", "Pt", "Ga", "Pt", "Ga", "Ga", "Ga", "Ga", "Ga", "N", "N", "N", "N", "N", "N", "N", "Ga", "Ga", "Ga", "Ga", "Ga", "Ga", "Ga", "N", "N", "N", "N", "N", "N", "N", "Ga", "Ga", "Ga", "Ga", "Ga", "Ga", "Ga", "N", "N", "N", "N", "N", "N", "N", "Ga", "Ga", "Ga", "Ga", "Ga", "Ga", "Ga", "N", "N", "N", "N", "N", "N", "N", "Ga", "Ga", "Ga", "Ga", "Ga", "Ga", "Ga", "N", "N", "N", "N", "N", "N", "N", "Ga", "Ga", "Ga", "Ga", "Ga", "Ga", "Ga", "N", "N", "N", "N", "N", "N", "N", "Ga", "Ga", "Ga", "Ga", "Ga", "Ga", "Ga", "N", "N", "N", "N", "N", "N", "N", "Ga", "Ga", "Ga", "Ga", "Ga", "Ga", "Ga", "N", "N", "N", "N", "N", "N", "N", "Ga", "Ga", "Ga", "Ga", "Ga", "Ga", "Ga", "N", "N", "N", "N", "N", "N", "Ga", "N", "Ga", "Ga", "Ga", "Ga", "Ga", "Ga", "Te", "Pt", "Te", "Pt", "Te", "Te", "Te", "Te", "Te", "Te", "Pt", "Pt", "Pt", "Pt", "Te", "Te", "Te", "Te", "Te", "Te", "Te", "Te", "Pt", "Pt", "Pt", "Pt", "Te", "Te", "Te", "Te"], "cartesian_positions_angstrom": [[-2.316, 2.662, -15.794], [-5.382, -0.62, -15.559], [-2.727, 6.839, -15.545], [-5.109, 2.398, -15.286], [-1.399, 4.736, -14.162], [-1.415, 0.767, -14.078], [-3.403, -1.59, -14.082], [-3.348, 5.295, -12.76], [-5.078, 2.549, -12.73], [-1.435, 2.783, -12.678], [-3.416, 0.431, -12.637], [-4.54, -3.13, -12.637], [-6.383, 0.364, -12.571], [-7.644, 2.944, -12.549], [-3.195, 5.508, -10.777], [-1.573, 2.773, -10.725], [-3.193, 0.031, -10.71], [-4.778, -2.778, -10.706], [-6.372, 0.011, -10.661], [-7.947, 2.749, -10.64], [-4.796, 2.75, -10.631], [-1.607, -0.926, -10.122], [-1.601, 4.612, -10.078], [-4.768, -0.927, -10.079], [-3.177, 1.861, -10.044], [-4.768, 4.593, -10.037], [-6.37, -3.673, -10.024], [-6.363, 1.84, -9.958], [-1.597, -0.926, -8.146], [-1.597, 4.605, -8.123], [-4.779, -0.925, -8.121], [-3.179, 1.848, -8.098], [-4.775, 4.604, -8.096], [-6.377, -3.678, -8.09], [-6.375, 1.838, -8.04], [-3.183, -0.003, -7.474], [-3.183, 5.532, -7.462], [-0.016, -0.002, -7.454], [-4.776, -2.758, -7.454], [-6.373, -0.014, -7.452], [-1.594, 2.771, -7.45], [-4.772, 2.765, -7.438], [-4.779, -2.762, -5.51], [-6.375, -0.006, -5.507], [-3.188, -0.001, -5.521], [-4.779, 2.762, -5.498], [-0.006, 0.001, -5.508], [-1.593, 2.764, -5.508], [-3.185, 5.526, -5.515], [-6.375, -3.68, -4.866], [-1.594, 4.604, -4.863], [-4.779, -0.921, -4.866], [-6.378, 1.84, -4.869], [-1.596, -0.919, -4.865], [-3.185, 1.838, -4.866], [-4.778, 4.605, -4.864], [-6.377, -3.682, -2.917], [-1.594, 4.602, -2.917], [-4.783, -0.92, -2.917], [-6.377, 1.841, -2.917], [-1.594, -0.92, -2.917], [-3.188, 1.841, -2.917], [-4.783, 4.602, -2.917], [-4.783, -2.761, -2.277], [-6.377, 0.0, -2.277], [-3.188, 0.0, -2.277], [-4.783, 2.761, -2.277], [0.0, 0.0, -2.277], [-1.594, 2.761, -2.277], [-3.188, 5.522, -2.277], [-4.783, -2.761, -0.32], [-6.377, 0.0, -0.32], [-3.188, 0.0, -0.32], [-4.783, 2.761, -0.32], [0.0, 0.0, -0.32], [-1.594, 2.761, -0.32], [-3.188, 5.522, -0.32], [-6.377, -3.682, 0.32], [-1.594, 4.602, 0.32], [-4.783, -0.92, 0.32], [-6.377, 1.841, 0.32], [-1.594, -0.92, 0.32], [-3.188, 1.841, 0.32], [-4.783, 4.602, 0.32], [-6.377, -3.682, 2.277], [-1.594, 4.602, 2.277], [-4.783, -0.92, 2.277], [-6.377, 1.841, 2.277], [-1.594, -0.92, 2.277], [-3.188, 1.841, 2.277], [-4.783, 4.602, 2.277], [-4.783, -2.761, 2.917], [-6.377, 0.0, 2.917], [-3.188, 0.0, 2.917], [-4.783, 2.761, 2.917], [0.0, 0.0, 2.917], [-1.594, 2.761, 2.917], [-3.188, 5.522, 2.917], [-4.784, -2.764, 4.874], [-6.38, -0.001, 4.886], [-3.187, -0.003, 4.878], [-4.784, 2.764, 4.888], [-0.003, -0.003, 4.886], [-1.596, 2.763, 4.877], [-3.19, 5.52, 4.879], [-6.378, -3.677, 5.492], [-1.601, 4.601, 5.502], [-4.78, -0.925, 5.491], [-6.378, 1.84, 5.5], [-1.597, -0.929, 5.502], [-3.185, 1.838, 5.493], [-4.784, 4.611, 5.503], [-4.777, -0.931, 7.454], [-6.382, -3.671, 7.456], [-3.183, 1.835, 7.462], [-1.598, -0.942, 7.479], [-1.603, 4.601, 7.48], [-4.79, 4.621, 7.481], [-6.378, 1.841, 7.498], [-4.759, 2.782, 8.035], [-0.026, 0.022, 8.043], [-6.365, -0.031, 8.048], [-3.193, -0.009, 8.075], [-1.594, 2.76, 8.089], [-3.19, 5.508, 8.126], [-4.803, -2.756, 8.112], [-3.163, -0.009, 10.028], [-0.008, 0.008, 10.039], [-6.336, -0.01, 10.048], [-4.778, 2.781, 10.044], [-1.612, 2.763, 10.05], [-4.845, -2.748, 10.072], [-6.376, 1.842, 10.3], [-3.194, 5.468, 10.152], [-3.189, 1.829, 10.652], [-1.587, -0.94, 10.675], [-1.537, 4.577, 10.726], [-4.865, 4.606, 10.728], [-4.722, -0.922, 10.787], [-6.43, -3.685, 10.797], [-3.357, 1.706, 13.258], [-4.098, -0.924, 13.238], [-6.838, -1.196, 13.262], [-0.613, 1.66, 13.259], [-1.353, -0.952, 13.277], [-4.237, -3.629, 13.313], [-0.715, 1.718, 16.324], [-3.932, -1.016, 16.314], [-1.522, 5.881, 16.395], [-4.714, 3.104, 16.401], [-3.122, 1.271, 17.633], [-6.312, -1.484, 17.627], [-3.918, 5.414, 17.646], [-7.103, 2.652, 17.664], [-2.317, 3.566, 18.927], [-5.504, 0.806, 18.932], [-1.529, -0.573, 18.936], [-4.716, -3.314, 18.937], [-0.721, 1.723, 21.631], [-3.9, -1.035, 21.635], [-1.496, 5.869, 21.642], [-4.706, 3.128, 21.639], [-3.108, 1.275, 22.907], [-6.295, -1.497, 22.914], [-3.897, 5.414, 22.918], [-7.093, 2.654, 22.923], [-2.303, 3.56, 24.212], [-5.496, 0.808, 24.22], [-1.522, -0.553, 24.199], [-4.707, -3.331, 24.197]]}, "structure_relaxed_in_r2scan": {"lattice_angstrom": [[-1.594, 8.284, 0.0], [-6.377, -5.523, 0.0], [0.73, 3.48, 42.482]], "species": ["Te", "Te", "Te", "Te", "Pt", "Pt", "Pt", "Ga", "Pt", "Ga", "Ga", "Ga", "Ga", "Ga", "N", "N", "N", "N", "N", "N", "N", "Ga", "Ga", "Ga", "Ga", "Ga", "Ga", "Ga", "N", "N", "N", "N", "N", "N", "N", "Ga", "Ga", "Ga", "Ga", "Ga", "Ga", "Ga", "N", "N", "N", "N", "N", "N", "N", "Ga", "Ga", "Ga", "Ga", "Ga", "Ga", "Ga", "N", "N", "N", "N", "N", "N", "N", "Ga", "Ga", "Ga", "Ga", "Ga", "Ga", "Ga", "N", "N", "N", "N", "N", "N", "N", "Ga", "Ga", "Ga", "Ga", "Ga", "Ga", "Ga", "N", "N", "N", "N", "N", "N", "N", "Ga", "Ga", "Ga", "Ga", "Ga", "Ga", "Ga", "N", "N", "N", "N", "N", "N", "N", "Ga", "Ga", "Ga", "Ga", "Ga", "Ga", "Ga", "N", "N", "N", "N", "N", "N", "N", "Ga", "Ga", "Ga", "Ga", "Ga", "Ga", "Ga", "N", "N", "N", "N", "N", "N", "Ga", "N", "Ga", "Ga", "Ga", "Ga", "Ga", "Ga", "Te", "Pt", "Te", "Pt", "Te", "Te", "Te", "Te", "Te", "Te", "Pt", "Pt", "Pt", "Pt", "Te", "Te", "Te", "Te", "Te", "Te", "Te", "Te", "Pt", "Pt", "Pt", "Pt", "Te", "Te", "Te", "Te"], "cartesian_positions_angstrom": [[-2.176, 2.719, -15.843], [-5.351, -0.485, -15.571], [-2.735, 6.878, -15.51], [-4.981, 2.444, -15.239], [-1.352, 4.74, -14.166], [-1.36, 0.815, -14.062], [-3.396, -1.566, -14.036], [-3.382, 5.151, -12.764], [-4.946, 2.624, -12.69], [-1.81, 2.793, -12.659], [-3.354, 0.424, -12.608], [-4.494, -3.129, -12.617], [-6.34, 0.402, -12.581], [-7.577, 2.925, -12.581], [-3.208, 5.498, -10.763], [-1.611, 2.776, -10.691], [-3.194, 0.036, -10.679], [-4.788, -2.789, -10.693], [-6.374, 0.008, -10.66], [-7.951, 2.746, -10.656], [-4.8, 2.752, -10.566], [-1.606, -0.934, -10.15], [-1.607, 4.615, -10.088], [-4.776, -0.932, -10.096], [-3.194, 1.859, -10.008], [-4.774, 4.593, -10.023], [-6.399, -3.679, -10.062], [-6.374, 1.838, -9.969], [-1.6, -0.929, -8.143], [-1.601, 4.605, -8.109], [-4.786, -0.929, -8.116], [-3.188, 1.841, -8.057], [-4.783, 4.605, -8.069], [-6.386, -3.68, -8.098], [-6.384, 1.836, -8.031], [-3.187, -0.015, -7.483], [-3.185, 5.532, -7.471], [-0.024, -0.003, -7.472], [-4.789, -2.761, -7.469], [-6.378, -0.016, -7.464], [-1.595, 2.77, -7.461], [-4.783, 2.762, -7.442], [-4.786, -2.763, -5.505], [-6.377, -0.007, -5.501], [-3.19, -0.006, -5.512], [-4.784, 2.762, -5.487], [-0.009, 0.001, -5.505], [-1.595, 2.763, -5.5], [-3.187, 5.525, -5.506], [-6.379, -3.682, -4.877], [-1.596, 4.602, -4.875], [-4.783, -0.923, -4.878], [-6.383, 1.839, -4.881], [-1.598, -0.921, -4.876], [-3.188, 1.836, -4.88], [-4.783, 4.605, -4.877], [-6.377, -3.682, -2.917], [-1.594, 4.602, -2.917], [-4.783, -0.92, -2.917], [-6.377, 1.841, -2.917], [-1.594, -0.92, -2.917], [-3.188, 1.841, -2.917], [-4.783, 4.602, -2.917], [-4.783, -2.761, -2.277], [-6.377, 0.0, -2.277], [-3.188, 0.0, -2.277], [-4.783, 2.761, -2.277], [0.0, 0.0, -2.277], [-1.594, 2.761, -2.277], [-3.188, 5.522, -2.277], [-4.783, -2.761, -0.32], [-6.377, 0.0, -0.32], [-3.188, 0.0, -0.32], [-4.783, 2.761, -0.32], [0.0, 0.0, -0.32], [-1.594, 2.761, -0.32], [-3.188, 5.522, -0.32], [-6.377, -3.682, 0.32], [-1.594, 4.602, 0.32], [-4.783, -0.92, 0.32], [-6.377, 1.841, 0.32], [-1.594, -0.92, 0.32], [-3.188, 1.841, 0.32], [-4.783, 4.602, 0.32], [-6.377, -3.682, 2.277], [-1.594, 4.602, 2.277], [-4.783, -0.92, 2.277], [-6.377, 1.841, 2.277], [-1.594, -0.92, 2.277], [-3.188, 1.841, 2.277], [-4.783, 4.602, 2.277], [-4.783, -2.761, 2.917], [-6.377, 0.0, 2.917], [-3.188, 0.0, 2.917], [-4.783, 2.761, 2.917], [0.0, 0.0, 2.917], [-1.594, 2.761, 2.917], [-3.188, 5.522, 2.917], [-4.782, -2.763, 4.871], [-6.379, -0.0, 4.879], [-3.185, -0.003, 4.874], [-4.783, 2.764, 4.881], [-0.002, -0.002, 4.88], [-1.595, 2.765, 4.873], [-3.19, 5.52, 4.875], [-6.378, -3.678, 5.501], [-1.599, 4.603, 5.513], [-4.78, -0.924, 5.5], [-6.377, 1.841, 5.506], [-1.595, -0.93, 5.513], [-3.185, 1.838, 5.502], [-4.784, 4.609, 5.514], [-4.776, -0.928, 7.45], [-6.382, -3.674, 7.452], [-3.183, 1.836, 7.456], [-1.595, -0.941, 7.476], [-1.599, 4.603, 7.476], [-4.787, 4.619, 7.476], [-6.376, 1.843, 7.477], [-4.762, 2.779, 8.061], [-0.021, 0.019, 8.068], [-6.362, -0.025, 8.074], [-3.19, -0.01, 8.1], [-1.594, 2.759, 8.11], [-3.189, 5.506, 8.152], [-4.802, -2.755, 8.13], [-3.16, -0.011, 10.036], [-0.006, 0.01, 10.04], [-6.33, -0.007, 10.049], [-4.775, 2.776, 10.039], [-1.606, 2.762, 10.049], [-4.838, -2.748, 10.068], [-6.376, 1.843, 10.367], [-3.191, 5.467, 10.147], [-3.184, 1.828, 10.691], [-1.583, -0.943, 10.715], [-1.532, 4.577, 10.754], [-4.866, 4.6, 10.762], [-4.718, -0.927, 10.831], [-6.424, -3.683, 10.827], [-3.364, 1.72, 13.282], [-4.145, -0.938, 13.262], [-6.864, -1.192, 13.248], [-0.588, 1.664, 13.258], [-1.345, -0.956, 13.294], [-4.197, -3.674, 13.295], [-0.704, 1.682, 16.341], [-3.955, -1.044, 16.325], [-1.536, 5.854, 16.431], [-4.717, 3.061, 16.439], [-3.115, 1.238, 17.66], [-6.319, -1.508, 17.658], [-3.916, 5.38, 17.68], [-7.101, 2.616, 17.706], [-2.32, 3.532, 18.954], [-5.511, 0.769, 18.974], [-1.535, -0.606, 18.98], [-4.724, -3.348, 18.982], [-0.715, 1.768, 21.544], [-3.89, -1.0, 21.57], [-1.474, 5.887, 21.552], [-4.694, 3.172, 21.556], [-3.098, 1.315, 22.826], [-6.277, -1.469, 22.841], [-3.885, 5.446, 22.834], [-7.076, 2.682, 22.83], [-2.28, 3.594, 24.154], [-5.489, 0.846, 24.142], [-1.49, -0.529, 24.102], [-4.72, -3.315, 24.159]]}}, {"contact_face": "(10-10)", "contact_strains_percent": [5.1, 0.3], "area_angstrom2": 70.4, "formula": "Ga73N64Pt14Te23", "electron_barrier_eV": 0.45, "hole_barrier_eV": 2.7, "interface_energy_J_per_m2": 1.32, "rough_electron_barrier_at_the_opposite_face_eV": 1.43, "k_mesh": [6, 2, 1], "largest_force_eV_per_angstrom": 0.08, "relaxation_settled": true, "thickest_mixed_layer_angstrom": 0.4, "contact_atoms": 37, "contact_atoms_over_3.6_angstrom_from_the_semiconductors": 22, "structure_from_the_learned_potential": {"lattice_angstrom": [[0.0, 5.523, 0.0], [-12.754, 0.0, 0.0], [-6.408, -1.59, 37.054]], "species": ["Te", "Te", "Te", "Te", "Te", "Te", "Pt", "Pt", "Pt", "Pt", "Ga", "Ga", "Ga", "Ga", "Ga", "Ga", "Ga", "Ga", "N", "N", "N", "N", "N", "N", "N", "N", "Ga", "Ga", "Ga", "Ga", "Ga", "Ga", "Ga", "Ga", "N", "N", "N", "N", "N", "N", "N", "N", "Ga", "Ga", "Ga", "Ga", "Ga", "Ga", "Ga", "Ga", "N", "N", "N", "N", "N", "N", "N", "N", "Ga", "Ga", "Ga", "Ga", "Ga", "Ga", "Ga", "Ga", "N", "N", "N", "N", "N", "N", "N", "N", "Ga", "Ga", "Ga", "Ga", "Ga", "Ga", "Ga", "Ga", "N", "N", "N", "N", "N", "N", "N", "N", "Ga", "Ga", "Ga", "Ga", "Ga", "Ga", "Ga", "Ga", "N", "N", "N", "N", "N", "N", "N", "N", "Ga", "Ga", "Ga", "Ga", "Ga", "Ga", "Ga", "Ga", "N", "N", "N", "N", "N", "N", "N", "N", "Ga", "Ga", "Ga", "Ga", "Ga", "Ga", "Ga", "Ga", "N", "N", "N", "N", "N", "Ga", "N", "N", "N", "Ga", "Ga", "Ga", "Ga", "Ga", "Ga", "Ga", "Te", "Te", "Pt", "Ga", "Te", "Te", "Te", "Pt", "Pt", "Pt", "Te", "Te", "Te", "Te", "Te", "Te", "Pt", "Pt", "Pt", "Te", "Te", "Te", "Te", "Te", "Te", "Pt", "Pt", "Pt"], "cartesian_positions_angstrom": [[-6.242, 2.956, -14.112], [-1.885, 2.656, -13.878], [-10.542, 2.588, -13.82], [-12.633, 5.193, -13.127], [-8.58, 5.368, -12.994], [-4.119, 0.35, -12.816], [-5.201, 2.58, -11.659], [-10.761, 0.863, -11.617], [-1.706, 0.933, -11.608], [-6.394, 5.223, -11.452], [-12.644, 2.087, -10.215], [-3.141, 2.189, -10.101], [-11.151, 4.485, -10.06], [-1.605, 4.526, -10.065], [-6.789, 1.699, -10.025], [-9.484, 2.112, -10.008], [-8.083, 4.271, -9.987], [-4.69, 4.361, -9.963], [-12.74, 1.859, -8.191], [-3.192, 1.854, -8.144], [-6.397, 1.813, -8.084], [-11.156, 4.618, -8.089], [-1.573, 4.624, -8.094], [-9.568, 1.852, -8.06], [-7.978, 4.577, -8.06], [-4.766, 4.578, -8.06], [-12.741, 0.04, -7.494], [-1.572, 2.767, -7.493], [-3.164, 0.018, -7.478], [-11.178, 2.772, -7.46], [-9.574, 0.008, -7.458], [-6.38, 5.5, -7.451], [-4.786, 2.718, -7.447], [-7.979, 2.742, -7.392], [-9.563, 0.002, -5.505], [-11.166, 2.766, -5.509], [-6.373, -0.008, -5.506], [-7.969, 2.756, -5.468], [-3.186, 0.006, -5.523], [-4.782, 2.751, -5.506], [0.002, 0.014, -5.528], [-1.591, 2.761, -5.533], [-11.164, 4.609, -4.871], [-0.002, 1.844, -4.867], [-7.973, 4.605, -4.858], [-9.576, 1.84, -4.859], [-4.774, 4.599, -4.869], [-6.372, 1.831, -4.854], [-1.587, 4.606, -4.88], [-3.179, 1.841, -4.868], [-11.16, 4.602, -2.917], [0.0, 1.841, -2.917], [-7.971, 4.602, -2.917], [-9.565, 1.841, -2.917], [-4.783, 4.602, -2.917], [-6.377, 1.841, -2.917], [-1.594, 4.602, -2.917], [-3.188, 1.841, -2.917], [-9.565, 0.0, -2.277], [-11.16, 2.761, -2.277], [-6.377, 0.0, -2.277], [-7.971, 2.761, -2.277], [-3.188, 0.0, -2.277], [-4.783, 2.761, -2.277], [0.0, 0.0, -2.277], [-1.594, 2.761, -2.277], [-9.565, 0.0, -0.32], [-11.16, 2.761, -0.32], [-6.377, 0.0, -0.32], [-7.971, 2.761, -0.32], [-3.188, 0.0, -0.32], [-4.783, 2.761, -0.32], [0.0, 0.0, -0.32], [-1.594, 2.761, -0.32], [-11.16, 4.602, 0.32], [0.0, 1.841, 0.32], [-7.971, 4.602, 0.32], [-9.565, 1.841, 0.32], [-4.783, 4.602, 0.32], [-6.377, 1.841, 0.32], [-1.594, 4.602, 0.32], [-3.188, 1.841, 0.32], [-11.16, 4.602, 2.277], [0.0, 1.841, 2.277], [-7.971, 4.602, 2.277], [-9.565, 1.841, 2.277], [-4.783, 4.602, 2.277], [-6.377, 1.841, 2.277], [-1.594, 4.602, 2.277], [-3.188, 1.841, 2.277], [-9.565, 0.0, 2.917], [-11.16, 2.761, 2.917], [-6.377, 0.0, 2.917], [-7.971, 2.761, 2.917], [-3.188, 0.0, 2.917], [-4.783, 2.761, 2.917], [0.0, 0.0, 2.917], [-1.594, 2.761, 2.917], [-9.56, 0.0, 4.884], [-11.151, 2.762, 4.878], [-6.383, 0.002, 4.889], [-7.969, 2.761, 4.892], [-3.2, -0.003, 4.872], [-4.795, 2.761, 4.884], [0.006, -0.003, 4.872], [-1.598, 2.758, 4.875], [-11.151, 4.602, 5.5], [0.008, 1.841, 5.478], [-7.971, 4.601, 5.517], [-9.561, 1.838, 5.511], [-4.792, 4.601, 5.503], [-6.382, 1.837, 5.525], [-1.598, 4.609, 5.471], [-3.2, 1.838, 5.485], [-1.602, 4.619, 7.426], [-3.205, 1.835, 7.451], [-12.746, 1.842, 7.439], [-11.148, 4.604, 7.474], [-7.972, 4.601, 7.499], [-6.381, 1.83, 7.52], [-9.563, 1.837, 7.487], [-4.794, 4.598, 7.478], [-1.598, 2.773, 7.988], [-4.777, 2.766, 8.094], [-3.194, -0.006, 8.068], [-6.378, -0.02, 8.126], [-12.758, 5.521, 8.04], [-11.161, 2.761, 8.075], [-9.563, 0.004, 8.119], [-7.982, 2.765, 8.119], [-1.604, 2.788, 9.916], [-0.006, 5.526, 10.007], [-4.759, 2.766, 10.094], [-3.198, -0.008, 10.04], [-11.187, 2.761, 10.06], [-4.742, 4.603, 10.783], [-7.982, 2.766, 10.102], [-6.371, 5.478, 10.146], [-9.564, 0.001, 10.115], [-0.048, 1.841, 10.552], [-3.15, 1.835, 10.605], [-6.375, 1.822, 10.658], [-11.182, 4.613, 10.664], [-1.59, 4.588, 10.672], [-7.992, 4.595, 10.774], [-9.586, 1.853, 10.794], [-1.653, 1.748, 12.848], [-6.191, 2.142, 13.212], [-1.506, 4.41, 13.12], [-9.906, 2.146, 13.226], [-11.651, 4.368, 13.29], [-8.266, 4.524, 13.687], [-4.118, 4.506, 13.592], [-10.284, 0.471, 14.934], [-6.236, 0.285, 15.085], [-2.089, 0.551, 15.166], [-12.53, 1.577, 16.139], [-4.218, 1.622, 16.315], [-8.351, 1.629, 16.307], [-2.022, 4.44, 17.227], [-6.233, 4.337, 17.304], [-10.486, 4.338, 17.235], [-4.137, 0.114, 18.511], [-8.388, 0.095, 18.475], [-12.618, 0.139, 18.428], [-1.992, 1.39, 19.671], [-6.272, 1.372, 19.7], [-10.504, 1.418, 19.6], [-4.113, 4.113, 20.728], [-8.445, 4.12, 20.705], [-12.636, 4.214, 20.701], [-6.264, -0.21, 21.883], [-10.516, -0.016, 21.865], [-2.021, -0.112, 21.948]]}, "structure_relaxed_in_r2scan": {"lattice_angstrom": [[0.0, 5.523, 0.0], [-12.754, 0.0, 0.0], [-6.298, -1.634, 36.979]], "species": ["Te", "Te", "Te", "Te", "Te", "Te", "Pt", "Pt", "Pt", "Pt", "Ga", "Ga", "Ga", "Ga", "Ga", "Ga", "Ga", "Ga", "N", "N", "N", "N", "N", "N", "N", "N", "Ga", "Ga", "Ga", "Ga", "Ga", "Ga", "Ga", "Ga", "N", "N", "N", "N", "N", "N", "N", "N", "Ga", "Ga", "Ga", "Ga", "Ga", "Ga", "Ga", "Ga", "N", "N", "N", "N", "N", "N", "N", "N", "Ga", "Ga", "Ga", "Ga", "Ga", "Ga", "Ga", "Ga", "N", "N", "N", "N", "N", "N", "N", "N", "Ga", "Ga", "Ga", "Ga", "Ga", "Ga", "Ga", "Ga", "N", "N", "N", "N", "N", "N", "N", "N", "Ga", "Ga", "Ga", "Ga", "Ga", "Ga", "Ga", "Ga", "N", "N", "N", "N", "N", "N", "N", "N", "Ga", "Ga", "Ga", "Ga", "Ga", "Ga", "Ga", "Ga", "N", "N", "N", "N", "N", "N", "N", "N", "Ga", "Ga", "Ga", "Ga", "Ga", "Ga", "Ga", "Ga", "N", "N", "N", "N", "N", "Ga", "N", "N", "N", "Ga", "Ga", "Ga", "Ga", "Ga", "Ga", "Ga", "Te", "Te", "Pt", "Ga", "Te", "Te", "Te", "Pt", "Pt", "Pt", "Te", "Te", "Te", "Te", "Te", "Te", "Pt", "Pt", "Pt", "Te", "Te", "Te", "Te", "Te", "Te", "Pt", "Pt", "Pt"], "cartesian_positions_angstrom": [[-6.37, 3.066, -14.077], [-1.898, 2.72, -13.851], [-10.578, 2.683, -13.847], [-12.628, 5.283, -13.136], [-8.582, 5.441, -13.007], [-4.117, 0.311, -12.865], [-5.246, 2.473, -11.659], [-10.782, 0.901, -11.591], [-1.71, 0.981, -11.573], [-6.348, 5.202, -11.425], [-12.641, 2.095, -10.217], [-3.175, 2.194, -10.091], [-11.129, 4.493, -10.082], [-1.73, 4.568, -10.062], [-6.8, 1.659, -9.983], [-9.448, 2.122, -10.011], [-8.109, 4.293, -9.996], [-4.638, 4.306, -9.985], [-12.743, 1.868, -8.183], [-3.2, 1.854, -8.124], [-6.4, 1.803, -8.056], [-11.153, 4.615, -8.094], [-1.585, 4.623, -8.086], [-9.57, 1.855, -8.044], [-7.974, 4.57, -8.047], [-4.772, 4.571, -8.07], [-12.742, 0.038, -7.518], [-1.577, 2.764, -7.496], [-3.177, 0.014, -7.48], [-11.179, 2.773, -7.464], [-9.573, 0.007, -7.466], [-6.377, 5.486, -7.456], [-4.792, 2.718, -7.444], [-7.983, 2.74, -7.384], [-9.565, 0.001, -5.501], [-11.168, 2.767, -5.502], [-6.373, -0.012, -5.497], [-7.97, 2.755, -5.455], [-3.189, 0.004, -5.516], [-4.785, 2.752, -5.495], [0.001, 0.014, -5.531], [-1.594, 2.763, -5.526], [-11.166, 4.61, -4.882], [-0.004, 1.844, -4.878], [-7.974, 4.606, -4.866], [-9.579, 1.839, -4.868], [-4.777, 4.598, -4.875], [-6.373, 1.828, -4.862], [-1.587, 4.608, -4.891], [-3.181, 1.842, -4.877], [-11.16, 4.602, -2.917], [0.0, 1.841, -2.917], [-7.971, 4.602, -2.917], [-9.565, 1.841, -2.917], [-4.783, 4.602, -2.917], [-6.377, 1.841, -2.917], [-1.594, 4.602, -2.917], [-3.188, 1.841, -2.917], [-9.565, 0.0, -2.277], [-11.16, 2.761, -2.277], [-6.377, 0.0, -2.277], [-7.971, 2.761, -2.277], [-3.188, 0.0, -2.277], [-4.783, 2.761, -2.277], [0.0, 0.0, -2.277], [-1.594, 2.761, -2.277], [-9.565, 0.0, -0.32], [-11.16, 2.761, -0.32], [-6.377, 0.0, -0.32], [-7.971, 2.761, -0.32], [-3.188, 0.0, -0.32], [-4.783, 2.761, -0.32], [0.0, 0.0, -0.32], [-1.594, 2.761, -0.32], [-11.16, 4.602, 0.32], [0.0, 1.841, 0.32], [-7.971, 4.602, 0.32], [-9.565, 1.841, 0.32], [-4.783, 4.602, 0.32], [-6.377, 1.841, 0.32], [-1.594, 4.602, 0.32], [-3.188, 1.841, 0.32], [-11.16, 4.602, 2.277], [0.0, 1.841, 2.277], [-7.971, 4.602, 2.277], [-9.565, 1.841, 2.277], [-4.783, 4.602, 2.277], [-6.377, 1.841, 2.277], [-1.594, 4.602, 2.277], [-3.188, 1.841, 2.277], [-9.565, 0.0, 2.917], [-11.16, 2.761, 2.917], [-6.377, 0.0, 2.917], [-7.971, 2.761, 2.917], [-3.188, 0.0, 2.917], [-4.783, 2.761, 2.917], [0.0, 0.0, 2.917], [-1.594, 2.761, 2.917], [-9.56, 0.001, 4.879], [-11.149, 2.762, 4.872], [-6.382, 0.002, 4.882], [-7.969, 2.762, 4.887], [-3.201, -0.003, 4.864], [-4.796, 2.761, 4.878], [0.009, -0.004, 4.864], [-1.598, 2.757, 4.871], [-11.15, 4.601, 5.508], [0.01, 1.839, 5.484], [-7.971, 4.603, 5.526], [-9.561, 1.838, 5.522], [-4.793, 4.601, 5.51], [-6.383, 1.836, 5.533], [-1.597, 4.612, 5.472], [-3.202, 1.836, 5.491], [-1.599, 4.622, 7.412], [-3.205, 1.831, 7.442], [-12.743, 1.837, 7.431], [-11.149, 4.602, 7.468], [-7.972, 4.605, 7.492], [-6.381, 1.831, 7.51], [-9.565, 1.837, 7.485], [-4.792, 4.601, 7.472], [-1.596, 2.774, 7.989], [-4.778, 2.767, 8.106], [-3.188, -0.012, 8.084], [-6.378, -0.019, 8.147], [-12.757, 5.515, 8.063], [-11.162, 2.76, 8.102], [-9.564, 0.002, 8.142], [-7.984, 2.767, 8.136], [-1.604, 2.789, 9.895], [-0.018, 5.51, 10.02], [-4.76, 2.771, 10.081], [-3.178, -0.022, 10.049], [-11.194, 2.761, 10.067], [-4.735, 4.605, 10.811], [-7.982, 2.77, 10.091], [-6.364, 5.479, 10.145], [-9.569, -0.002, 10.116], [-0.056, 1.831, 10.564], [-3.154, 1.83, 10.595], [-6.38, 1.826, 10.678], [-11.186, 4.613, 10.713], [-1.585, 4.557, 10.715], [-7.992, 4.598, 10.805], [-9.585, 1.854, 10.829], [-1.681, 1.832, 12.788], [-6.16, 2.22, 13.18], [-1.483, 4.367, 13.213], [-9.827, 2.178, 13.236], [-11.618, 4.411, 13.341], [-8.253, 4.566, 13.698], [-4.107, 4.626, 13.639], [-10.228, 0.518, 14.956], [-6.184, 0.419, 15.07], [-2.063, 0.667, 15.075], [-12.46, 1.661, 16.107], [-4.168, 1.784, 16.298], [-8.313, 1.706, 16.305], [-1.934, 4.533, 17.134], [-6.166, 4.446, 17.243], [-10.434, 4.374, 17.21], [-4.048, 0.201, 18.443], [-8.324, 0.161, 18.452], [-12.551, 0.21, 18.385], [-1.928, 1.444, 19.622], [-6.206, 1.438, 19.655], [-10.437, 1.455, 19.583], [-4.033, 4.152, 20.622], [-8.372, 4.161, 20.654], [-12.542, 4.282, 20.649], [-6.186, -0.176, 21.798], [-10.436, 0.032, 21.835], [-1.946, -0.09, 21.85]]}}], "notes_on_the_results": {"known_limit": "This design's search didn't favour stoichiometric faces.", "notes": ["the chemical potentials given are in the middle of the range that the two crystals allow; the search could add or remove atoms at those, as if from a reservoir, and the interface energy includes what that gained; had the two crystals been their only source, with pure elements left over, the same cells would give about 2.0 J/m², or less if those elements reacted in turn", "at electron barriers under 0.29 eV the Fermi level is inside r²SCAN's own conduction band, whose electrons may hold the barrier up"]}, "run_times": ["structure search with the learned potential PET-MAD, 2 runs (170 to 174 atoms): 799 to 849 s each on 16 vCPUs (AMD EPYC).", "r²SCAN relaxation in our DFT code, 2 runs (170 to 174 atoms): 392 to 553 s each on 16 vCPUs (AMD EPYC, Intel Xeon).", "r²SCAN single point in our DFT code (170 atoms): 1,225 s on 16 vCPUs (AMD EPYC).", "r²SCAN single point in our DFT code (174 atoms): 241 s on 16 vCPUs (AMD EPYC)."]}